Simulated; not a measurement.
{"formula": "HfO2", "space_group": "P2_1/c", "property": "relaxed structure and ground state", "method": {"name": "r²SCANh", "program": "dft", "in_general": "The crystal is relaxed with density functional theory in a plane-wave PAW code, using r²SCANh, a hybrid of r²SCAN with a tenth of exact exchange, with spin. DFT starts from a learned potential's guess (PET-MAD or PET-OMat) where that lies near the starting structure, and from the starting structure too where the guess goes far. A few collinear magnetic orders are tried wherever a moment survives, and the relaxation keeps the starting symmetry unless such an order lowers it. All this is at 0 K, for perfectly ordered crystals, without zero-point energy, spin–orbit coupling, a Hubbard U or long-range dispersion forces. Here r²SCAN relaxes each crystal first and searches its magnetic orders. r²SCANh then relaxes it again on a coarser k-mesh, and its energy is corrected to the usual mesh by the change that r²SCAN shows between the two. That leaves an error of about 2 meV per atom in an insulator, and up to 20 in a metal. Where both functionals give a crystal no moments and a gap of over 0.15 eV, and r²SCAN shows that the coarser mesh displaces its structure, that is corrected in the same way."}, "values": {"volume_Å3_per_atom": 11.48, "density_g_per_cm3": 10.15, "formation_energy_eV_per_atom": -3.834, "band_gap_eV": 5.49, "least_direct_gap_eV": 5.56, "magnetic_order": "none"}, "structure": {"cell": {"a": 5.109, "b": 5.172, "c": 5.286, "beta": 99.44}, "sites": [["Hf", "4e", 0.2239, 0.0415, 0.2918], ["O", "4e", 0.0516, 0.7424, 0.5213], ["O", "4e", 0.4299, 0.1664, 0.6556]], "relaxed_in": "r²SCANh", "starting_structure": "a measured one from the Crystallography Open Database", "before_relaxation": {"space_group": "P2_1/c", "cell": {"a": 5.118, "b": 5.186, "c": 5.284, "beta": 99.35}, "sites": [["Hf", "4e", 0.2245, 0.0397, 0.292], ["O", "4e", 0.0513, 0.7419, 0.5199], ["O", "4e", 0.4258, 0.1684, 0.6533]]}}, "measured": ["Measured at an unlisted temperature: a = 5.118 Å, b = 5.186 Å, c = 5.284 Å and β = 99.35° (Journal of Solid State Chemistry 179, 512, 2006; COD 1528988). The relaxed volume is 0.4% smaller. In the measured cell, the relaxed fractional coordinates put every atom within 0.03 Å of its measured place."], "notes_on_the_results": {"notes": ["Relaxed HfO₂: space group P2_1/c, 12 atoms in the primitive cell, 11.48 Å³ per atom, 10.15 g/cm³", "Neighbours: Hf has 7 O at 2.04 to 2.24 Å. O1 has 4 Hf at 2.14 to 2.24 Å. O2 has 3 Hf (1 at 2.04, 1 at 2.05 and 1 at 2.13 Å). The shortest Hf–Hf distance is 3.31 Å.", "Formation energy: −3.834 eV per atom, from hcp Hf (space group P6_3/mmc) and O₂ molecules.", "Magnetism: no moments.", "r²SCAN had relaxed the crystal to 11.54 Å³ per atom.", "Band gap (r²SCANh): 5.49 eV, indirect, from Γ to the zone-boundary point k = (0.5, 0, 0). The least direct gap is 5.56 eV, at a point near k = (0.45, 0, 0.13). On this structure r²SCAN's gap is 4.62 eV, and its least direct gap is 4.69 eV. Here k is in the reciprocal axes of the conventional cell."]}, "run_times": {"this_calculation": ["r²SCAN single point, 4 runs (12 atoms): from 6 s (3×3×3 k-mesh) to 34 s (72 k-points, spin-polarised) on 4 vCPUs, summing to 82 s.", "r²SCAN relaxation (12 atoms, 72 k-points, 7 steps): 47 s on 4 vCPUs (AMD EPYC).", "r²SCANh relaxation (12 atoms, 3×3×3 k-mesh, 4 steps): 3.6 min on 16 vCPUs (AMD EPYC).", "r²SCAN single point with band energies (12 atoms, 72 k-points, bands at 147 k-points): 7 s on 16 vCPUs (AMD EPYC).", "r²SCAN single point with band energies, 3 runs (12 atoms, 72 k-points): from 11 s (bands at 10 k-points) to 18 s (bands at 21 k-points) on 4 vCPUs (Intel Xeon), summing to 44 s.", "r²SCANh single point with band energies (12 atoms, 40 k-points, bands at 4 k-points): 29 s on 16 vCPUs (AMD EPYC).", "Together these used 80 vCPU-minutes."]}}